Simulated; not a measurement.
{"title": "In in place of Si, by its depth in Si(001)-2×1, strained by −3.0% in its plane", "sort": "surface segregation", "process": "epitaxy on Si from the vapour, or its doping, pretreatment or contamination", "equation": "In (deep) + Si (shallow) → In (shallow) + Si (deep)", "surface": "Si(001)-2×1, strained by −3.0% in its plane: rows of dimers, eight to a cell. It is clean.", "series": [{"series": "surface segregation, as the dopant changes (crystal: Si; face: (001)-2×1; cover: none; strain: strained by −3.0% in its plane)", "what_changes": "the dopant", "here": "In"}, {"series": "surface segregation, as the strain changes (dopant: In; crystal: Si; face: (001)-2×1; cover: none)", "what_changes": "the strain", "here": "strained by −3.0% in its plane"}, {"series": "surface segregation, as the crystal changes (dopant: In; face: (001)-2×1; cover: none; strain: strained by −3.0% in its plane)", "what_changes": "the crystal", "here": "Si"}, {"series": "surface segregation, as the cover changes (dopant: In; crystal: Si; face: (001)-2×1; strain: strained by −3.0% in its plane)", "what_changes": "the cover", "here": "none"}], "method": {"slab": "The slab has 14 atomic layers, and was built, before its strain, at the bulk's r²SCAN+rVV10 lattice constants. Its lowest two layers are held, as is the underside's ending of H. The top's reconstruction and cover were chosen, and weren't tested against others. The dopant was relaxed from the lattice's sites. No other form, such as an interstitial, was searched for. For this record DFT relaxed all but the 64 held atoms of the slab's 256 (InSi₂₂₃H₃₂), in a periodic cell of 14.91 by 14.91 Å at 90° (2.22 nm²) that is 32.5 Å high.", "dft": "Plane-wave PAW DFT in our DFT code, with a cutoff of 510 eV (around which the plane waves fade out), the single k-point (0.25, 0.25), Gaussian smearing of 0.02 eV and a dipole correction. Structures were converged on r²SCAN+rVV10's own forces, to 0.03 eV/Å unless a doubt says otherwise, by our optimiser, in which a learned potential only chooses the next point. Each energy is then a single point with a search for lower electronic states, magnetic ones included. The values in HSE06-D3(BJ), rev-vdW-DF2 and RPBE are such single points on r²SCAN+rVV10's structures, and not those methods' own minima or saddles. RPBE has no dispersion term, so can put a state that dispersion binds, as it does a large adsorbed molecule, far too high.", "search": "Each slab was relaxed by DFT from the built lattice, with no search for rebuilt forms, so a lower form may exist. DFT also began from forms that like cases had found.", "warnings": "The optimiser's points go through the program's interface for dynamics, which can warn of a trajectory's energy whenever the search jumps to an unrelated structure. A real change of electronic state at a given structure shows against its single point, and is then listed as a doubt."}, "known_errors": ["This sort of step missed our check against measurements. Against 6 measured segregation enthalpies on Si(001) and Ge(001), r²SCAN+rVV10 was off by 0.29 eV on average (53% of their mean size), and too low in 4. On the same structures the error was 0.30 eV (53%) in HSE06-D3(BJ), 0.26 eV (47%) in rev-vdW-DF2, 0.28 eV (51%) in RPBE. Of 9 differences over 0.3 eV between those cases, r²SCAN+rVV10 had the right sign in 8, and was off by 0.39 eV (72%) on average. The references are all one laboratory's, from growth that may not have reached equilibrium, and no compound was checked.", "On our structures, mostly of non-metals, VASP's single points repeated 133 of r²SCAN+rVV10's barriers to 0.008 eV on average (1% of their mean size), and 159 reaction energies to 0.012 eV (1%). A finer k-mesh moved such values by under 0.01 eV on average (under 1%), and by 0.17 eV at most.", "Segregation energies can depend more on the k-mesh than that average, where the dopant gives a carrier. A dopant can also give its carrier to the surface's own states, and its energy then needn't have levelled off by the deep reference's layer.", "Energies are electronic ones, extrapolated to no smearing, with no zero-point, thermal or entropy terms and no spin–orbit coupling. They hold for this slab and coverage, and the slab's size wasn't varied for this case."], "doubts": ["Some of these results are doubtful; see the notes after them."], "values": [{"quantity": "segregation energy to the top atomic layer", "definition": "The neutral slab's energy with the In atom there, less that with it in the ninth atomic layer, so it's negative where the shallower site is favoured. There is one In atom to 222 Å² of the face, so neither state is the dilute bulk's. A state whose carrier was spread out was also relaxed from the structure and moments of one in which it's trapped.", "eV": {"r²SCAN+rVV10": -1.69, "HSE06-D3(BJ)": -1.75, "rev-vdW-DF2": -1.66, "RPBE": -1.72}, "agreement": "The slab's 3 methods with dispersion agree on the sign, and span 0.09 eV, or 5% of r²SCAN+rVV10's value. RPBE, without dispersion, has the same sign as r²SCAN+rVV10."}, {"quantity": "segregation energy to the second atomic layer", "definition": "As for the value before, at this site.", "eV": {"r²SCAN+rVV10": -0.89, "HSE06-D3(BJ)": -0.96, "rev-vdW-DF2": -0.78, "RPBE": -0.76}, "agreement": "The slab's 3 methods with dispersion agree on the sign, and span 0.18 eV, or 20% of r²SCAN+rVV10's value. RPBE, without dispersion, has the same sign as r²SCAN+rVV10."}, {"quantity": "segregation energy to the third atomic layer (between the dimer rows)", "definition": "As for the value before, at this site.", "eV": {"r²SCAN+rVV10": -0.56, "HSE06-D3(BJ)": -0.52, "rev-vdW-DF2": -0.55, "RPBE": -0.59}, "agreement": "The slab's 3 methods with dispersion agree on the sign, and span 0.04 eV, or 7% of r²SCAN+rVV10's value. RPBE, without dispersion, has the same sign as r²SCAN+rVV10."}, {"quantity": "segregation energy to the third atomic layer (under a dimer row)", "definition": "As for the value before, at this site.", "eV": {"r²SCAN+rVV10": -0.93, "HSE06-D3(BJ)": -0.89, "rev-vdW-DF2": -0.77, "RPBE": -0.71}, "agreement": "The slab's 3 methods with dispersion agree on the sign, and span 0.16 eV, or 17% of r²SCAN+rVV10's value. RPBE, without dispersion, has the same sign as r²SCAN+rVV10."}, {"quantity": "segregation energy to the fourth atomic layer (between the dimer rows)", "definition": "As for the value before, at this site.", "eV": {"r²SCAN+rVV10": -0.38, "HSE06-D3(BJ)": -0.4, "rev-vdW-DF2": -0.36, "RPBE": -0.38}, "agreement": "The slab's 3 methods with dispersion agree on the sign, and span 0.04 eV, or 11% of r²SCAN+rVV10's value. RPBE, without dispersion, has the same sign as r²SCAN+rVV10."}, {"quantity": "segregation energy to the fourth atomic layer (under a dimer row)", "definition": "As for the value before, at this site.", "eV": {"r²SCAN+rVV10": -0.7, "HSE06-D3(BJ)": -0.57, "rev-vdW-DF2": -0.47, "RPBE": -0.48}, "agreement": "The slab's 3 methods with dispersion agree on the sign, and span 0.23 eV, or 33% of r²SCAN+rVV10's value. RPBE, without dispersion, has the same sign as r²SCAN+rVV10."}, {"quantity": "segregation energy to the sixth atomic layer", "definition": "As for the value before, at this site.", "eV": {"r²SCAN+rVV10": -0.08, "HSE06-D3(BJ)": -0.08, "rev-vdW-DF2": -0.08, "RPBE": -0.08}, "agreement": "The slab's 3 methods with dispersion agree on the sign, and span 0.00 eV. RPBE, without dispersion, has the same sign as r²SCAN+rVV10."}], "notes": ["HSE06-D3(BJ)'s values are less sure, since the program warned of the state “In in the top atomic layer”, the state “In in the second atomic layer”, the state “In in the third atomic layer (between the dimer rows)”, the state “In in the third atomic layer (under a dimer row)”, the state “In in the fourth atomic layer (between the dimer rows)”, the state “In in the fourth atomic layer (under a dimer row)”, the state “In in the sixth atomic layer” and the state “In in the ninth atomic layer” (dispersion reference change, gap may close)."], "states": {"about": "All of these are r²SCAN+rVV10's, unless a key names another method. An atom's number is its place in the cell, and a bonded neighbour is any atom within about 1.3 times the sum of the covalent radii, which at a saddle can be a mere contact. Bader's charges are left out where their basins were doubtful, and on a slab with covalent bonds between like atoms, where their signs can mislead. Löwdin's are on another scale, and are too positive by the electrons that their orbitals miss, as their mean shows. Atoms' moments are Hirshfeld's. A slab's gap and edges are those of the whole thin slab at its k-points, surface states and underside included, so they aren't the material's own. Those points omit Γ, so they can overstate even the slab's gap, and serve only to compare states. The dipole is the whole cell's, and is positive where its positive end is on top.", "each": [{"state": "In in the top atomic layer", "formula": "InSi₂₂₃H₃₂", "forms_relaxed_by_dft": 4, "bonded_neighbours_Å": {"In11": "Si12 2.60, Si23 2.62, Si27 2.62"}, "loewdin_charges_e": {"In11": 0.27, "mean of all atoms": 0.04}, "moments_muB": {"cell": 1.0, "Si27": 0.14, "Si23": 0.14, "In11": 0.12}, "gap_eV": {"r²SCAN+rVV10": 0.28, "HSE06-D3(BJ)": 0.56}, "band_edges_from_the_vacuum_eV": {"r²SCAN+rVV10": {"highest_filled": -5.08, "lowest_empty": -4.8}, "HSE06-D3(BJ)": {"highest_filled": -5.26, "lowest_empty": -4.7}}, "dipole_e_Å": -0.24, "positions_Å": "In11 8.59 7.46 24.89; Si12 11.14 7.46 25.41; Si23 7.53 5.41 23.65; Si27 7.53 9.52 23.65"}, {"state": "In in the second atomic layer", "formula": "InSi₂₂₃H₃₂", "forms_relaxed_by_dft": 5, "bonded_neighbours_Å": {"In23": "Si11 2.50, Si7 2.53, Si38 2.57, Si39 3.08"}, "loewdin_charges_e": {"In23": 0.14, "mean of all atoms": 0.04}, "moments_muB": {"cell": 1.0, "Si12": 0.5}, "gap_eV": {"r²SCAN+rVV10": 0.53, "HSE06-D3(BJ)": 0.87}, "band_edges_from_the_vacuum_eV": {"r²SCAN+rVV10": {"highest_filled": -5.18, "lowest_empty": -4.65}, "HSE06-D3(BJ)": {"highest_filled": -5.36, "lowest_empty": -4.49}}, "dipole_e_Å": -0.21, "positions_Å": "Si7 8.17 3.09 25.60; Si11 8.29 7.18 24.31; In23 7.07 5.00 24.35; Si38 5.51 5.50 22.37; Si39 9.29 5.86 22.39"}, {"state": "In in the third atomic layer (between the dimer rows)", "formula": "InSi₂₂₃H₃₂", "forms_relaxed_by_dft": 3, "bonded_neighbours_Å": {"In38": "Si23 2.51, Si22 2.51, Si54 2.59, Si58 2.59"}, "loewdin_charges_e": {"In38": 0.0, "mean of all atoms": 0.04}, "moments_muB": {"cell": 1.0, "Si54": 0.12, "Si58": 0.12}, "gap_eV": {"r²SCAN+rVV10": 0.18, "HSE06-D3(BJ)": 0.43}, "band_edges_from_the_vacuum_eV": {"r²SCAN+rVV10": {"highest_filled": -5.22, "lowest_empty": -5.04}, "HSE06-D3(BJ)": {"highest_filled": -5.43, "lowest_empty": -5.0}}, "dipole_e_Å": -0.35, "positions_Å": "Si22 3.50 5.80 24.01; Si23 7.69 5.39 24.00; In38 5.59 5.59 22.63; Si54 5.56 3.67 20.89; Si58 5.62 7.52 20.89"}, {"state": "In in the third atomic layer (under a dimer row)", "formula": "InSi₂₂₃H₃₂", "forms_relaxed_by_dft": 2, "bonded_neighbours_Å": {"In39": "Si59 2.53, Si55 2.59, Si23 2.69, Si24 2.71, Si11 2.88, Si8 2.94"}, "loewdin_charges_e": {"In39": 0.09, "mean of all atoms": 0.04}, "moments_muB": {"cell": 1.0, "Si12": 0.41}, "gap_eV": {"r²SCAN+rVV10": 0.5, "HSE06-D3(BJ)": 0.79}, "band_edges_from_the_vacuum_eV": {"r²SCAN+rVV10": {"highest_filled": -5.06, "lowest_empty": -4.56}, "HSE06-D3(BJ)": {"highest_filled": -5.19, "lowest_empty": -4.4}}, "dipole_e_Å": -0.23, "positions_Å": "Si8 10.21 3.76 24.52; Si11 8.18 7.30 24.51; Si23 7.28 5.29 24.07; Si24 11.48 5.58 24.19; In39 9.40 5.69 22.45; Si55 9.27 3.71 20.78; Si59 9.40 7.52 20.72"}, {"state": "In in the fourth atomic layer (between the dimer rows)", "formula": "InSi₂₂₃H₃₂", "forms_relaxed_by_dft": 3, "bonded_neighbours_Å": {"In58": "Si75 2.51, Si74 2.52, Si38 2.56, Si42 2.57"}, "loewdin_charges_e": {"In58": -0.01, "mean of all atoms": 0.04}, "moments_muB": {"cell": 1.0, "Si42": 0.11}, "gap_eV": {"r²SCAN+rVV10": 0.13, "HSE06-D3(BJ)": 0.34}, "band_edges_from_the_vacuum_eV": {"r²SCAN+rVV10": {"highest_filled": -5.12, "lowest_empty": -5.0}, "HSE06-D3(BJ)": {"highest_filled": -5.3, "lowest_empty": -4.96}}, "dipole_e_Å": -0.22, "positions_Å": "Si38 5.61 5.47 22.66; Si42 5.58 9.44 22.66; In58 5.64 7.45 21.04; Si74 3.71 7.47 19.42; Si75 7.54 7.44 19.40"}, {"state": "In in the fourth atomic layer (under a dimer row)", "formula": "InSi₂₂₃H₃₂", "forms_relaxed_by_dft": 4, "bonded_neighbours_Å": {"In59": "Si76 2.55, Si75 2.55, Si39 2.73, Si43 2.74"}, "loewdin_charges_e": {"In59": 0.12, "mean of all atoms": 0.04}, "moments_muB": {"cell": 1.0, "Si3": 0.57}, "gap_eV": {"r²SCAN+rVV10": 0.64, "HSE06-D3(BJ)": 0.97}, "band_edges_from_the_vacuum_eV": {"r²SCAN+rVV10": {"highest_filled": -5.14, "lowest_empty": -4.5}, "HSE06-D3(BJ)": {"highest_filled": -5.27, "lowest_empty": -4.3}}, "dipole_e_Å": -0.26, "positions_Å": "Si39 9.33 5.16 22.63; Si43 9.33 9.76 22.63; In59 9.33 7.46 21.15; Si75 7.35 7.46 19.55; Si76 11.33 7.45 19.57"}, {"state": "In in the sixth atomic layer", "formula": "InSi₂₂₃H₃₂", "forms_relaxed_by_dft": 3, "bonded_neighbours_Å": {"In87": "Si103 2.50, Si102 2.50, Si71 2.52, Si75 2.52"}, "loewdin_charges_e": {"In87": -0.03, "mean of all atoms": 0.04}, "moments_muB": {"cell": 1.0}, "gap_eV": {"r²SCAN+rVV10": 0.12, "HSE06-D3(BJ)": 0.29}, "band_edges_from_the_vacuum_eV": {"r²SCAN+rVV10": {"highest_filled": -5.1, "lowest_empty": -4.98}, "HSE06-D3(BJ)": {"highest_filled": -5.25, "lowest_empty": -4.97}}, "dipole_e_Å": -0.26, "positions_Å": "Si71 7.46 3.60 19.68; Si75 7.32 7.59 19.67; In87 7.43 5.58 18.14; Si102 5.47 5.62 16.58; Si103 9.44 5.57 16.65"}, {"state": "In in the ninth atomic layer", "formula": "InSi₂₂₃H₃₂", "forms_relaxed_by_dft": 3, "bonded_neighbours_Å": {"In139": "Si122 2.49, Si123 2.49, Si151 2.51, Si155 2.52"}, "loewdin_charges_e": {"In139": -0.03, "mean of all atoms": 0.04}, "moments_muB": {"cell": 1.0}, "gap_eV": {"r²SCAN+rVV10": 0.11, "HSE06-D3(BJ)": 0.28}, "band_edges_from_the_vacuum_eV": {"r²SCAN+rVV10": {"highest_filled": -5.1, "lowest_empty": -4.99}, "HSE06-D3(BJ)": {"highest_filled": -5.29, "lowest_empty": -5.02}}, "dipole_e_Å": -0.27, "positions_Å": "Si122 5.45 7.49 15.44; Si123 9.45 7.43 15.51; In139 7.47 7.45 13.99; Si151 7.49 5.49 12.43; Si155 7.44 9.43 12.43"}]}, "notes_on_the_results": {"doubts": ["In the deep reference the dopant's carrier is spread out, while with the dopant in some shallower sites it's trapped on one other atom. Those values include that trapping, which a hybrid tends to favour.", "The slab is bonded otherwise in the state “In in the fourth atomic layer (under a dimer row)” than in “In in the ninth atomic layer” (Si7–Si39 and Si15–Si43 formed), so the energy between them includes that rebuilding."]}, "run_times": ["a run of our DFT code that needed more memory, 22 runs (256 atoms): 389 to 1,504 s each on 16 vCPUs (AMD EPYC, Intel Xeon).", "r²SCAN+rVV10 relaxation in our DFT code, with the learned potential PET-MAD choosing the steps, 22 runs (256 atoms): 284 to 1,210 s each on 32 vCPUs (AMD EPYC, Intel Xeon).", "r²SCAN+rVV10 single point in our DFT code, with a search for lower electronic states, 27 runs (256 atoms): 311 to 1,265 s each on 16 vCPUs (AMD EPYC, AMD EPYC 9755, Intel Xeon, Intel Xeon 6975P-C).", "r²SCAN+rVV10 relaxation in our DFT code, with the learned potential PET-MAD choosing the steps, 5 runs (256 atoms): 558 to 748 s each on 16 vCPUs (AMD EPYC).", "rev-vdW-DF2 single point in our DFT code, with a search for lower electronic states, 8 runs (256 atoms): 220 to 847 s each on 16 vCPUs (AMD EPYC, Intel Xeon, Intel Xeon 6975P-C).", "RPBE single point in our DFT code, with a search for lower electronic states, 8 runs (256 atoms): 156 to 632 s each on 16 vCPUs (AMD EPYC, Intel Xeon, Intel Xeon 6975P-C).", "HSE06-D3(BJ) single point in our DFT code, with a search for lower electronic states, 8 runs (256 atoms): 34 to 49 s each on one H100."]}